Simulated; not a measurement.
{"formula": "Ce4AsP3", "space_group": "Pmmm", "property": "band gap", "method": {"name": "HSE06, without phonons or spin–orbit coupling", "program": "dft", "known_error": "In our tests HSE06 closed several narrow gaps, of up to 0.3 eV, and an optical one of 0.75 eV. A zero can also be false where the real crystal has a lower symmetry."}, "notes": ["The run keeps the crystal's symmetry, so it could miss a gap that needs orbitals or charges to order.", "The remaining notes are on the crystal's structure and ground state.", "r²SCAN leaves the 4f electron of trivalent Ce at the Fermi level, which can make an insulator a metal. A partly filled 4f shell has several states in r²SCAN, and a calculation can end in one that is up to 0.1 eV per atom above the lowest.", "r²SCAN+rVV10 can give a metal moments that are too large, or that the real one lacks, and can choose the wrong order."], "caution": "The crystal's structure or ground state is in some doubt; see the notes after the results.", "values": {"band_gap_eV": 0.0}, "structure": {"cell": {"a": 4.196, "b": 5.937, "c": 8.395}, "sites": [["Ce", "1a", 0, 0, 0], ["Ce", "1c", 0, 0, 0.5], ["Ce", "2t", 0.5, 0.5, 0.255], ["As", "1e", 0, 0.5, 0], ["P", "1g", 0, 0.5, 0.5], ["P", "2s", 0.5, 0, 0.2505]], "relaxed_in": "r²SCAN+rVV10", "starting_structure": "a calculated one from the Open Quantum Materials Database"}, "ground_state": {"method": "r²SCAN+rVV10", "program": "dft", "energy_above_hull_meV_per_atom": 4, "band_gap_eV": 0.0, "magnetic_order": "ferromagnetic", "kind_of_order_is_decided_in_this_method": false}, "notes_on_the_results": {"notes": ["It isn't counted as a half-metal in HSE06: the minority spin has a gap of 0.06 eV, but the Fermi level lies at or beyond its lower edge.", "The remaining notes are on the crystal's structure and ground state.", "The magnetic order is undecided, since the lowest states are too close to rank with confidence."]}, "run_times": {"this_property": ["HSE06 single point with band energies (8 atoms, 108 k-points, bands at 11 k-points, spin-polarised): 9.8 min on 16 vCPUs (Intel Xeon).", "PBEsol+U single point, 2 runs (8 atoms, 18 k-points, spin-polarised): 13 to 23 s each on 4 vCPUs (Intel Xeon).", "PBEsol+U search for the lowest filling of the orbitals (8 atoms, 18 k-points, spin-polarised, light settings): 37 s on 4 vCPUs (Intel Xeon).", "HSE06 single point with band energies, with its SCF unconverged, 2 runs (8 atoms, 108 k-points, bands at 11 k-points, spin-polarised): 2.2 to 7.5 min each on 16 vCPUs (Intel Xeon).", "Together these used 5.3 vCPU-hours."]}}